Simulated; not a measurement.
{"formula": "Os3Be17", "space_group": "Im-3", "property": "Mössbauer parameters", "of": {"nucleus": "189Os"}, "method": {"name": "r²SCAN", "program": "dft", "known_error": "These runs use's own PAW data, which differ from the ground state's."}, "notes": ["The parameters are for atoms at rest. Velocities are for the γ ray of 36.2 keV. The coupling is eQVzz, for the ground level's tabulated quadrupole moment Q of +860 mb (Stone, IAEA, INDC(NDS)-0833, 2021).", "The isomer shift is against a source of ¹⁸⁹Ir, from the density at the nucleus by a straight line that is fitted to the measured shifts of 5 sites. So few sites, none of them in an alloy, make the known error itself unsure, and three of them are complex ions, which we calculated in salts of our own choice. We haven't compared this nucleus's calculated couplings with measured ones.", "Spin–orbit coupling is left out, which can move the gradients at and beside Os. In our tests it moved some heavy elements' by next to nothing, and Bi's in Bi₂Se₃ by over half."], "values": {"sites": {"Os": {"isomer_shift_mm_per_s": 0.02, "quadrupole_coupling_mm_per_s": -11.16, "Vzz_1e21_V_per_m2": -15.7, "asymmetry": 0.75, "Vzz_axis": "along ⟨100⟩"}}}, "structure": {"cell": {"a": 11.313}, "sites": [["Os", "24g", 0, 0.1881, 0.3012], ["Be", "12d", 0.4031, 0, 0], ["Be", "12e", 0.1976, 0, 0.5], ["Be", "16f", 0.1633, 0.1633, 0.1633], ["Be", "24g", 0, 0.2343, 0.0933], ["Be", "24g", 0, 0.4042, 0.3507], ["Be", "48h", 0.1144, 0.3409, 0.2016]], "relaxed_in": "r²SCAN", "starting_structure": "a calculated one from the Materials Project"}, "ground_state": {"method": "r²SCAN", "program": "dft", "energy_above_hull_meV_per_atom": 0, "magnetic_order": "none"}, "notes_on_the_results": {"notes": ["By Löwdin's projections in the DFT code, Os's d orbitals hold 6.93 electrons, and dxy + dx²−y² − (dxz + dyz)/2 − dz² is −0.04, with z along the axis of Vzz. These counts move charge from anions to cations, so they compare only between sites with like neighbours, and to about 0.03 electron. A positive imbalance makes Vzz more positive, but uneven p orbitals, which aren't counted, often outweigh it."]}, "run_times": {"this_property": ["r²SCAN single point with electric field gradients (80 atoms, 6×6×6 k-mesh): 1.9 min on 4 vCPUs (Intel Xeon).", "r²SCAN single point with electric field gradients on a coarser k-mesh as a check (80 atoms, 5×5×5 k-mesh): 92 s on 4 vCPUs (Intel Xeon).", "r²SCAN single point (80 atoms, 5×5×5 k-mesh): 30 s on 16 vCPUs (AMD EPYC).", "Together these used 22 vCPU-minutes."]}}